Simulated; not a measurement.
{"formula": "BeO", "space_group": "P6_3mc", "property": "the elastic constants, and the bulk, shear and Young's moduli", "method": {"name": "small strains, starting from the crystal as relaxed in BEEF-vdW", "program": "VASP 6.6.1", "run_in": "BEEF-vdW", "as_run": ["VASP strained the relaxed crystal, in BEEF-vdW."], "in_general": "The cell is strained slightly along each independent direction, its atoms are relaxed, and the elastic constants are read from the stresses, in the ground state's own method and magnetic order. The moduli are Hill's means for a dense polycrystal at 0 K. They say how a perfect crystal gives at first, and nothing of when it yields or breaks. Our DFT code, VASP or ABINIT gives the forces and stresses, and our own scripts fit the constants to them. Outside our DFT code they also relax the atoms, and they correct VASP's stress for its cutoff."}, "notes": ["VASP strained the relaxed crystal, in BEEF-vdW."], "values": {"bulk_modulus_in_GPa": 209, "shear_modulus_in_GPa": 159, "Young's_modulus_in_GPa": 380}, "structure": {"cell": {"a": 2.724, "c": 4.423}, "sites": [["Be", "2b", "1/3", "2/3", 0], ["O", "2b", "1/3", "2/3", 0.3782]], "relaxed_in": "BEEF-vdW", "starting_structure": "a measured one from the Crystallography Open Database"}, "notes_on_the_results": {"notes": ["Elastic constants in GPa (atoms relaxed under strains of about 1%, x along a and y in the plane of a and b): C₁₁ = 432, C₁₂ = 112, C₁₃ = 78.2, C₃₃ = 477, C₄₄ = 141.", "A polycrystal, by Hill's mean: bulk modulus 209 GPa, shear modulus 159 GPa, Young's modulus 380 GPa, Poisson's ratio 0.20."]}, "run_times": {"this_calculation": ["The learned potential PET-OMat, finite-difference Hessian to precondition DFT's relaxation, 4 runs (4 atoms): 9 to 10 s each on 4 vCPUs (AMD EPYC), summing to 37 s.", "VASP, BEEF-vdW relaxation in a fixed cell for the elastic constants, 4 runs (4 atoms, 847 k-points, 3 steps): 32 to 59 s each on 16 vCPUs, summing to 3.0 min.", "Together these used 51 vCPU-minutes."]}}